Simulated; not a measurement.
{"formula": "Na2BaCrO4", "space_group": "I-42m", "property": "band gap", "method": {"name": "HSE06, without phonons or spin–orbit coupling", "program": "dft", "known_error": "In our tests on 44 magnetic insulators of 3d metals, HSE06 missed the measured gap, mostly an edge of absorption, by 0.7 eV on average, and was usually too wide."}, "notes": ["Whether the gap is direct is judged in the zone of the magnetic cell, which is twice as large as the crystal's primitive cell and folds its bands.", "Excitations within a partly filled d shell can absorb light far below this gap.", "The remaining notes are on the crystal's structure and ground state.", "r²SCAN+U can choose the wrong magnetic order, or give one to a crystal that really has none."], "structure": {"cell": {"a": 5.805, "c": 7.026}, "sites": [["Na", "4d", 0, 0.5, 0.25], ["Ba", "2a", 0, 0, 0], ["Cr", "2b", 0, 0, 0.5], ["O", "8i", 0.1797, 0.1797, 0.3577]], "relaxed_in": "r²SCAN+U (U = 1 eV on Cr)", "starting_structure": "a calculated one from the Alexandria database"}, "values": {"band_gap_eV": 3.85, "gap_type": "indirect", "least_direct_gap_eV": 3.98, "sizes_of_the_largest_moments_within_atomic_spheres_μB": {"Cr": 1.55}}, "ground_state": {"method": "r²SCAN+U", "program": "dft", "energy_above_hull_meV_per_atom": 19, "band_gap_eV": 2.34, "magnetic_order": "antiferromagnetic"}, "run_times": {"this_property": ["HSE06 single point with band energies (16 atoms, 32 k-points, bands at 2 k-points, spin-polarised): 43 s on 16 vCPUs (Intel Xeon)."]}}